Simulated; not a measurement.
{"film": "amorphous In–Zn oxide (In:Zn = 2:1)", "defect": "one added H", "method": "Plane-wave PAW DFT in VASP 6.6.1, with the potentials In_d, Ga_d_GW, Zn, O and H, at 450 eV, in a periodic amorphous cell of about 72 metal atoms, made self-consistent at the one k-point (¼, ¼, ¼). Each run begins with a rough one in PBEsol, which in a charged cell gives a BRMIX warning, as it starts from neutral atoms. Every run is a single point at a structure that r²SCAN relaxed in our DFT code, in a cell that a learned potential had quenched. A defect's structure is a minimum from a search about one site. It needn't be the lowest there, nor its charge the stable one. The cell has one defect for about 100 O, and a uniform background cancels any charge. Its O are matched to the perfect film's by the least movement, which also names any vacant site, and a distance from the defect is from the nearest of that site and its H. r²SCAN and LAK are meta-GGAs, and HSE06 is a screened hybrid. A shift is a core electron's binding energy, as XPS sees it, less its element's mean in the perfect cell. An initial-state shift has no hole, and is that of the depth of r²SCAN's 1s level, for the metals too. A shift with the hole comes from the cost in total energy of taking an electron from one atom's O 1s, In 3d, Ga 2p or Zn 2p shell and out of the cell, while the valence electrons relax, without spin, and the atoms and the other core electrons are held. That cost less the 1s level's depth is set against its mean over eight O, or two atoms of that metal, drawn at random from the perfect cell, and the difference is added to the initial-state shift. A defect's cell is aligned with the perfect one on the levels of the half of the atoms that lie furthest from the defect. The atoms described are any hydroxyl's O, the nearest metal to any H on metal and, where electrons are trapped, the nearby metal or pair of metals whose spheres gain most s electrons in r²SCAN. Beside an H, those must also match the metals that hold the electrons in our DFT code. If that leaves no O or no metal, the most changed one is added, which is that within 4 Å whose 1s level the defect moves most, up or down. In, Ga and Zn count as bonded to O within 2.65, 2.35 and 2.5 Å, and to H within 2.45, 2.2 and 2.25, and H to O within 1.3.", "film's_making": "The film is modelled by 8 cubic, periodic and stoichiometric cells of 168 atoms, with no surface and no hydrogen of their own. A learned potential cooled each from a melt, at 30 K/ps from 1,900 to 700 K, at no pressure. Most compositions were cooled more slowly, but those like this one then tend to crystallise. r²SCAN relaxed the cells to zero pressure, though a cube keeps a shear stress of about 1 GPa, and aged them: it put a vacancy (neutral, and +2) or a proton at each O, or a hydride beside each metal atom, relaxed, undid that and relaxed again, and kept any form that was over 0.04 eV lower with no O–O or metal–metal bond. A wider search can still find lower ones. A sputtered or ALD film isn't made so, and its structure may differ.", "known_errors": "An initial-state shift can have the wrong sign beside a defect: in our first 450 or so defects, r²SCAN's hole added 0.4 to 1.0 eV at a hydroxyl, and took 0.3 to 1.0 eV from a metal with trapped electrons, 0.2 ± 0.1 from a hydride's metal and 0.1 ± 0.2 from an O beside a vacancy. Beside a charged defect that was alone, with no free carriers, the shifts would be roughly 0.2 eV higher for each positive charge and lower for each negative one, which can be 100% of them, and that isn't added. The few drawn atoms leave the zero of the shifts with a hole unsure by about 0.04 eV, or 8% of a shift of 0.5 eV. In five defects' cells, a cutoff of 600 eV or four k-points moved r²SCAN's shifts by at most 0.01 eV, or 2% of their mean size. Between gases, such shifts were within about 5% of those of PySCF with all electrons, though each metal had only two or three gases. No larger cell was tried, and no second code has repeated a film.", "lab_check": "Against hydroxyls' measured O 1s shifts in eight crystalline hydroxides and oxyhydroxides, r²SCAN's were 14% (0.16 eV) off on average, mostly too small, which passes our bar of 25%. LAK's and HSE06's were 12% off. In amorphous InGaZnO₄, ZnGa₂O₄ and ZnAl₂O₄, seven separations of O 1s from a metal's line, less the same in that metal's own oxide, were 92% (0.23 eV) off in r²SCAN, which misses that bar, though the sources themselves scatter by 0.1 to 0.3 eV. The shifts of metal–metal bonds in GaSe and InSe had the right sign and were 33% too small, but are too few for a test. No shift at a vacancy or a hydride was checked.", "series": "XPS shifts: added H atoms in amorphous In–Zn oxide (In:Zn = 2:1)", "cell": {"name": "cell 5, site 141", "atoms_with_no_defect": "In48 Zn24 O96", "side_Å": 12.98, "film's_density_g/cm³": 6.48}, "charge": "−1", "hydrogen_is": "a hydroxyl", "atoms_within_4_Å_of_the_defect_or_described_below,_by_their_numbers_in_this_cell,_xyz_in_Å": "H 168: 0.00 0.00 0.00; O 143: -0.09 -0.30 -0.94; O 146: 0.07 0.44 1.61; Zn 51: 0.92 0.86 -2.11; O 145: -2.52 -0.50 0.23; Zn 67: -1.49 -1.97 -0.85; In 45: 0.25 -1.53 2.23; In 44: -2.20 0.78 -1.50; O 141: -0.61 -2.73 0.65; In 42: -2.10 1.01 1.68; Zn 63: 1.69 1.22 2.09; O 72: -1.87 2.31 -0.07; In 9: 3.08 -1.01 -0.18; O 119: 2.13 -1.95 1.49; O 79: -0.77 1.95 -2.51; O 112: 1.68 2.64 -1.44; O 164: -2.35 -1.16 -2.41; O 154: 2.08 -2.64 -1.29; O 161: 1.01 -0.34 -3.63; Zn 54: 0.91 -3.70 -0.20; In 29: -0.39 3.61 -1.31; In 11: 4.01 1.58 -1.29", "about_this_form": ["Its H is bonded as at charge +1, and metals nearby trap the two further electrons. Except in Ga-rich films with no In, such forms nearly always lie over their site's form at +1 in HSE06, even with the Fermi level at the conduction edge.", "The film doesn't go back once this defect is undone, so its changes include a lasting rearrangement."], "atoms": [{"line": "O 1s of atom 143", "is": "a hydroxyl's O", "neighbours_(and_how_many_O_each_metal_has)": "Zn at 1.93 Å (4 O), Zn at 2.19 Å (5 O), In at 2.44 Å (6 O); H at 0.986 Å", "from_the_defect_Å": 0.99, "in_the_perfect_film": "Zn at 2.06 Å (4 O), In at 2.08 Å (5 O), Zn at 2.13 Å (4 O), In at 2.16 Å (5 O)", "moved_from_there_Å": 3.0, "initial-state_shift_in_r²SCAN_eV": -0.22, "of_which_the_change_from_the_perfect_film_eV": -0.95, "shift_with_the_hole_eV": {"r²SCAN": 0.55, "LAK": 0.66, "HSE06": 0.5}}, {"line": "In 3d of atom 9", "is": "a metal with a share of the trapped electrons", "neighbours": "O at 2.14, 2.21, 2.22 and 2.32 Å; nearest metal In at 2.97 Å", "from_the_defect_Å": 3.24, "in_the_perfect_film": "O at 2.08, 2.08, 2.12, 2.14 and 2.22 Å; nearest metal Zn at 3.04 Å", "moved_from_there_Å": 0.38, "s_electrons_gained_in_r²SCAN": 0.09, "initial-state_shift_in_r²SCAN_eV": 0.48, "of_which_the_change_from_the_perfect_film_eV": 0.39, "shift_with_the_hole_eV": {"r²SCAN": -0.03, "LAK": -0.05, "HSE06": -0.06}}, {"line": "In 3d of atom 11", "is": "a metal with a share of the trapped electrons", "neighbours": "O at 2.12, 2.15, 2.28 and 2.56 Å; nearest metal In at 2.97 Å", "from_the_defect_Å": 4.5, "in_the_perfect_film": "O at 2.06, 2.08, 2.16, 2.23 and 2.35 Å; nearest metal Zn at 3.15 Å", "moved_from_there_Å": 0.36, "s_electrons_gained_in_r²SCAN": 0.08, "initial-state_shift_in_r²SCAN_eV": 0.67, "of_which_the_change_from_the_perfect_film_eV": 0.23, "shift_with_the_hole_eV": {"r²SCAN": 0.17, "LAK": 0.16, "HSE06": 0.14}}], "other_atoms_within_4_Å": {"columns": "the atom (and its neighbours), its distance from the defect in Å, its initial-state shift in r²SCAN, and the change in that from the perfect film, in eV", "rows": ["O 146 (In2Zn) 1.67 0.13 0.35", "Zn 51 (4 O) 2.46 0.06 -0.23", "O 145 (In3Zn) 2.58 -0.62 -0.23", "Zn 67 (5 O, was 4 O) 2.62 -0.29 -0.44", "In 45 (5 O) 2.71 0.12 0.05", "In 44 (6 O, was 5 O) 2.77 -0.24 -0.26", "O 141 (In2Zn2) 2.87 0.13 -0.07", "In 42 (6 O) 2.88 -0.33 -0.05", "Zn 63 (3 O, was 4 O) 2.95 0.87 0.61", "O 72 (In3Zn) 2.97 -0.34 -0.08", "O 119 (In3) 3.25 -0.12 -0.07", "O 79 (In3Zn) 3.27 -0.01 -0.26", "O 112 (In3Zn2, was In2Zn2) 3.44 0.19 0.29", "O 164 (In3Zn) 3.56 -0.05 -0.23", "O 154 (In3Zn) 3.60 -0.10 -0.10", "O 161 (InZn2) 3.79 -0.31 0.05", "Zn 54 (4 O) 3.82 0.12 0.10", "In 29 (6 O) 3.86 -0.23 0.01"]}, "initial-state_shifts_in_r²SCAN_of_the_cell's_95_O_other_than_a_hydroxyl's": {"mean_change_from_the_perfect_film_of_the_10_within_4_Å_eV": -0.03, "greatest_eV": {"here": 0.68, "at_the_same_sites_in_the_perfect_film": 0.63}, "number_over_+0.8_eV": {"here": 0, "at_the_same_sites_in_the_perfect_film": 0}}, "rough_addition_to_the_shifts_beside_the_defect_if_it_were_alone,_with_no_background_or_free_carriers,_as_a_point_charge_in_the_film's_calculated_static_permittivity_eV": -0.19, "mean_seconds_for_one_hole_on_16_vCPUs,_with_the_last_two_starting_from_r²SCAN's_orbitals": {"the start in PBEsol": 259, "r²SCAN": 532, "LAK": 566, "HSE06": 2509}, "run_times": ["r²SCAN ground state, with core levels and field gradients, in VASP, 2 runs (168 to 169 atoms): 387 to 785 s each on 16 vCPUs (AMD EPYC, Intel Xeon).", "single points with a core hole in r²SCAN, then LAK, then HSE06, in VASP, 3 runs (169 atoms): 3,446 to 4,695 s each on 16 vCPUs (AMD EPYC).", "LAK ground state, with core levels and field gradients, in VASP (169 atoms): 977 s on 16 vCPUs (AMD EPYC).", "HSE06 ground state, with core levels and field gradients, in VASP (169 atoms): 2,594 s on 16 vCPUs (AMD EPYC)."]}